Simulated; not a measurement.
{"formula": "Ca2Rh5SiB2", "space_group": "P4/mbm", "property": "plasma frequency and Fermi velocity", "method": {"name": "r²SCAN", "program": "The DFT code and BoltzTraP2 26.3.1", "known_error": "In our tests on 28 metals, its plasma frequencies missed the measured ones by 13% in the median and were mostly too high, most of all in the magnets Fe and FeSn, at 1.7 and 2.6 times the measured."}, "notes": ["BoltzTraP2 interpolated the bands from 540 irreducible k-points. The sums over the Fermi surface are at 300 K, without spin–orbit coupling. The plasma frequency is Drude's, unscreened. All electrons are taken to have one mean free path λ, which isn't calculated. Correlations that make electrons heavier are left out."], "structure": {"cell": {"a": 9.541, "c": 2.951}, "sites": [["Ca", "4g", 0.1764, 0.6764, 0], ["Rh", "2c", 0, 0.5, 0.5], ["Rh", "8j", 0.0677, 0.2133, 0.5], ["Si", "2a", 0, 0, 0], ["B", "4g", 0.3766, 0.8766, 0]], "relaxed_in": "r²SCAN", "starting_structure": "a calculated one from the Alexandria database"}, "values": {"plasma_frequency_eV": 3.13, "rms_fermi_velocity_1e5_m_per_s": 4.56, "resistivity_times_mean_free_path_1e-16_ohm_m2": 25.7, "lowest_plasma_frequency_eV": 2.72, "highest_plasma_frequency_eV": 3.31, "resistivity_times_mean_free_path_along_best_axis_1e-16_ohm_m2": 23.1, "resistivity_times_mean_free_path_along_worst_axis_1e-16_ohm_m2": 32.8}, "ground_state": {"method": "r²SCAN", "program": "dft", "energy_above_hull_meV_per_atom": 50, "magnetic_order": "none"}, "notes_on_the_results": {"notes": ["The plasma frequency is 3.31 eV in the ab plane and 2.72 along c, with a root mean square of 3.13. On their own k-mesh, these sums have 0.24 states per eV and atom at the Fermi level.", "The resistivity times λ is 23.1 × 10⁻¹⁶ Ω m² in the ab plane and 32.8 along c, with a harmonic mean of 25.7."]}, "run_times": {"this_property": ["r²SCAN single point with band energies, 7 runs (20 atoms, 162 k-points): from 18 s (bands at 96 k-points) to 78 s (bands at 540 k-points) on 16 vCPUs (Intel Xeon), summing to 5.2 min.", "BoltzTraP2, band interpolation and Boltzmann transport, 4 runs (20 atoms, 8 bands): from 3 s (45 irreducible k-points) to 5 s (540 irreducible k-points) on 4 vCPUs (AMD EPYC), summing to 14 s.", "Together these used 85 vCPU-minutes."]}}